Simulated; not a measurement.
{"formula": "BiScO3", "space_group": "C2/c", "property": "point defect", "of": {"defect": "N on O's site", "site": ["O", "8f", 0.1602, 0.4642, 0.3673]}, "method": {"name": "r²SCAN supercell at one k-point, searched from several starting structures in PBEsol, corrected for its size, and set against HSE06's band edges", "program": "VASP 6.6.1, with our DFT code for the band edges and the permittivity, and pydefect 0.10.1 for the correction", "known_error": "Twenty-four acceptors' levels were 0.26 eV from measured ones on average, and mostly too deep; formation energies were 0.5 eV off for Schottky and Frenkel pairs, nearly all in halides, and a like calculation of neutral oxygen vacancies was 0.8 eV off."}, "notes": ["No charge more positive than +3 was calculated, though it may reach one, so a level may be missing, and the formation energy too high. Only the nearest neighbours are listed, so longer bonds may be left out. In such a compound of Bi, HSE06's gap may be too wide as well as too narrow, and the levels' depths err with it. The edges' error also passes into the formation energies of charged states, and of those with a shallow or localised carrier.", "The remaining notes are on the crystal's structure and ground state.", "With spin–orbit coupling a gap in r²SCAN is usually too narrow, so it needn't be nearer the real one than the gap without."], "caution": "Some of these results are doubtful; see the notes after them.", "values": {"host_band_gap_eV": 3.89, "stable_charges": null, "transition_levels": [{"charges": "+3/+1", "above_valence_band_eV": null, "below_conduction_band_eV": null}, {"charges": "+1/0", "above_valence_band_eV": null, "below_conduction_band_eV": null}, {"charges": "0/-1", "above_valence_band_eV": 1.39, "below_conduction_band_eV": 2.5}], "formation_energy_with_fermi_level_at_valence_band_top_eV": {"+3": -0.11, "+2": 1.25, "+1": null, "0": 3.94, "-1": 5.32}, "formation_energy_with_fermi_level_in_mid_gap_eV": 3.38, "growth_for_these_energies": {"favours_the_defect": "most", "chemical_potentials_from_elements_at_0_K_eV": {"N": -1.03, "O": -2.14}, "in_equilibrium_with": ["the phases into which the crystal would decompose, in its place", "elemental Bi", "N₂ gas at 1000 K and 1 bar", "solid Sc₂O₃ from the Materials Project"]}, "unpaired_electrons": {"+3": 0, "+1": 0, "0": 1, "-1": 0}, "capture_of_a_carrier": {"charge_before": 0, "captures": "electron", "zero_phonon_line_eV": 2.5, "relaxation_energy_eV": 0.83, "mean_phonon_energy_meV": 46, "huang_rhys_factor": 18.0, "classical_barrier_to_nonradiative_capture_eV": 0.84, "emission_peak_if_radiative_eV": 1.67, "emission_width_at_300_K_eV": 0.55}}, "structure": {"cell": {"a": 9.889, "b": 5.834, "c": 10.063, "beta": 108.47}, "sites": [["Bi", "8f", 0.1354, 0.1826, 0.6337], ["Sc", "4c", 0.25, 0.25, 0], ["Sc", "4e", 0, 0.2479, 0.25], ["O", "8f", 0.0809, 0.182, 0.082], ["O", "8f", 0.1474, 0.0317, 0.8344], ["O", "8f", 0.1602, 0.4642, 0.3673]], "relaxed_in": "r²SCAN", "starting_structure": "a calculated one from the Materials Project"}, "ground_state": {"method": "r²SCAN", "program": "our DFT code", "energy_above_hull_meV_per_atom": 25, "magnetic_order": "none"}, "notes_on_the_results": {"notes": ["Charges from +3 to −1 were calculated, in a supercell of 60 atoms whose images lie 9.9 Å apart. There, at one mean-value k-point, away from Γ, VASP relaxed 16 defect structures with PBEsol, and then, with r²SCAN, the best at each charge that the defect held. A relaxation stops, often at its first step in the second functional, once it is predicted to gain under 4 meV more in the first or 8 meV in the second, and that gain is counted. One that runs out of steps may have up to 50 meV left. The size correction (after Kumagai and Oba) uses a static permittivity of 22 to 55 by axis. Of three sites it is on the one that is lowest at a charge of −1, by 0.00 and 0.16 eV in PBEsol. Its other charges were started only there, and on another site its levels may differ. Of the six sites that O has, only three were calculated.", "Aligned by the mean electrostatic potential, HSE06's valence-band top lies 0.48 eV below r²SCAN's, and its conduction-band bottom 0.19 eV above r²SCAN's, whose gap is 3.21 eV with the supercell's settings. These values leave out spin–orbit coupling, which narrows the ground state's gap by 0.28 eV. Unless it is said below, a deep level stays put while those edges move, so its depth changes by that edge's shift.", "At a charge of −1, it has 2 Sc at 2.11 to 2.15 Å and 2 Bi at 2.19 to 2.56 Å, where O had 2 Sc at 2.08 to 2.15 Å and 1 Bi at 2.20 Å, and lies 0.3 Å off the site. At a charge of 0, with one unpaired electron and 70% of the atoms' spin on one N, it has 2 Sc at 2.17 to 2.22 Å and 1 Bi at 2.26 Å, where O had 2 Sc at 2.08 to 2.15 Å and 1 Bi at 2.20 Å. At a charge of +3, it has 2 O at 1.46 Å, 1 Sc at 2.09 Å and 1 Bi at 2.29 Å, where O had 2 Sc at 2.08 to 2.15 Å and 1 Bi at 2.20 Å (of which 1 Sc is now 3.67 Å away), and lies 1.6 Å off the site, and one Bi atom has moved 0.8 Å away from the defect's site.", "At a charge of +1 it or the atoms near it can rearrange, but the best such structure that was found misses being stable by 0.34 eV where it comes nearest: it has 1 O at 1.51 Å, 1 Bi at 2.17 Å and 1 Sc at 2.19 Å, where O had 2 Sc at 2.08 to 2.15 Å and 1 Bi at 2.20 Å (of which 1 Sc is now 2.58 Å away), and lies 0.8 Å off the site, and one O atom has moved 0.9 Å towards the defect's site.", "These energies put the crystal 25 meV per atom above its competing phases of other formulas, which is within the functional's error, so it is taken as level with them, which narrows the chemical potentials' range or fixes them.", "At a charge of 0 the defect can capture an electron from the conduction-band bottom, which frees 2.50 eV. The atoms then move, by 4.7 amu^½ Å in mass-weighted distance, and give 0.83 eV to phonons, so the emission peaks at 1.67 eV. Of that relaxation, 0.34 eV is the correction for the cell's size, mostly for the ions' polarisation beyond it. The motion and its forces are only those within the cell. By the forces that set off that motion, the phonons' mean energy is 46 meV, and so the Huang–Rhys factor is 18. That makes the band 0.46 eV wide at half its height in the cold, and 0.55 eV at 300 K. The two states' parabolas cross 0.84 eV up, which is the classical barrier to capture without light. Any error in HSE06's gap passes into these energies. Stiff modes rule the phonons' mean energy, so the Huang–Rhys factor is a lower bound. The electron is taken from its band's edge, though by this method it first traps itself in this crystal, by perhaps 0.20 eV, which would lower the zero-phonon line by as much. In our tests in GaN, this method's emission peaks were 0.15 to 0.9 eV too low.", "At a charge of +3 and +1 at least one starting structure didn't settle, or rearranged the whole cell, and is left out.", "The closed shell at a charge of +1 came out unstable beside a stable open one, from whose structure it wasn't started. So a lower form or spin of it may have been missed, and its energy and levels aren't settled.", "These numbers aren't settled, and are only for information. The charges that came out stable are +3, 0 and −1. With the Fermi level at the valence-band top, the formation energy came out at 2.93 eV at a charge of +1. Counted from the valence-band top, the runs put the level (+3/0) at 1.35 eV.", "N₂ and O₂ are taken as no richer than at 1000 K and 1 bar, and all else is at 0 K. With the Fermi level less than 0.04 eV above the valence-band top its energy is below zero, so it would form until it had pushed the Fermi level back.", "The remaining notes are on the crystal's structure and ground state.", "The crystal's relaxation began in space group Cc with 20 atoms in the primitive cell, and ended within 0.03 Å of the higher symmetry of space group C2/c.", "Without spin–orbit coupling, a wide gap in r²SCAN of an oxide of Bi is typically within about 10% of the measured edge of absorption."]}, "run_times": {"this_property": ["Our DFT code, r²SCAN single point (20 atoms, 32 k-points): 11 s on 4 vCPUs (AMD EPYC).", "Our DFT code, r²SCAN single point (20 atoms, 192 k-points): 18 s on 16 vCPUs (AMD EPYC).", "Our DFT code, HSE06 single point with band energies (20 atoms, 24 k-points, bands at 1 k-point): 76 s on 16 vCPUs (AMD EPYC).", "Our DFT code, r²SCAN single point with band energies (20 atoms, 64 k-points, bands at 4 k-points): 17 s on 4 vCPUs (AMD EPYC).", "Our DFT code, r²SCAN DFPT Γ-point phonons, permittivity and Born charges with their ground state (20 atoms, 32 k-points, further k-points of its own for the field's response): 2.5 min on 4 vCPUs (AMD EPYC 9R45).", "Our DFT code, r²SCAN DFPT Γ-point phonons with their ground state (20 atoms, 147 k-points): 7 s on one H100 GPU.", "pydefect, finite-size charge corrections, 26 runs: 2 to 3 s each on 4 vCPUs, summing to 67 s.", "Its runs, timed or not, include those on the perfect crystal, and any on an element, but not those behind its hull of competing phases."]}}